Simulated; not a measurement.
{"formula": "Ti3IrS6", "space_group": "R-3", "property": "orbital make-up of the electronic states", "method": {"name": "r²SCAN, with Löwdin's projections of the states", "program": "our DFT code", "known_error": "In our tests on 61 crystals, our DFT code and VASP agreed within 0.05 eV on a centre and 1 point on a share nine times in ten, but another choice of orbitals often changes a share by 10 to 60% of itself, and typically moves a centre by 0.1 eV, or by 0.3 for an early metal's d and 0.7 for a metal's p."}, "notes": ["Our DFT code projects the states on free atoms' orbitals, made orthogonal by Löwdin's method, and our own script averages over energy, so counts and shares are approximate.", "A shell's centre is the mean energy of the middle 80% of its filled states, over all its element's atoms, and its marks are the means around their 10% and 90% points. Its count includes its share of the bonds, so a formally empty shell has one too.", "Energies are from the Fermi level, and states are counted down to −12 eV, or −17 for Ti 3d and S 3p. A shell may have gaps between its marks, so its centre is a mean and needn't be a level. Weight in a distant band can pull a mark far out, and the centre too.", "Densities of states are of both spins, and are converged to about 5%, except beside narrow peaks and in dips. Those at the Fermi level are averaged over about 0.1 eV, so beside a steep edge they take in its tail.", "The rest of the states lies in shells that aren't named, such as most elements' outer s, or in no orbital, as between the atoms. Most metals' empty p shells aren't projected on, so their neighbours' counts and shares take in part of that weight.", "These states are calculated without spin–orbit coupling, which would split Ir 5d."], "values": {"filled_shells": {"Ti 3d": {"electrons_per_atom": 2.8, "centre_eV": -3.22, "lower_mark_eV": null, "upper_mark_eV": -0.3}, "Ir 5d": {"electrons_per_atom": 7.6, "centre_eV": -3.74, "lower_mark_eV": -6.4, "upper_mark_eV": -1.2}, "S 3p": {"electrons_per_atom": 4.5, "centre_eV": -4.39, "lower_mark_eV": -6.6, "upper_mark_eV": -2.1}}, "states_at_the_fermi_level_per_eV_per_atom": 0.48, "mean_states_per_eV_per_atom_in_ranges_from_the_fermi_level": {"−1.5 to 0 eV": 0.32, "−0.3 to 0 eV": 0.47, "0 to 0.3 eV": 0.4, "0 to 1.5 eV": 0.73}, "shares_at_the_fermi_level_percent": {"Ti 3d": 64, "S 3p": 16, "Ir 5d": 14, "the rest": 7}, "states_at_the_fermi_level_per_eV_per_atom_of_its_element": {"Ti 3d": 1.01, "Ir 5d": 0.65, "S 3p": 0.13}}, "structure": {"cell": {"a": 5.885, "c": 17.139}, "sites": [["Ti", "3a", 0, 0, 0], ["Ti", "6c", 0, 0, 0.3286], ["Ir", "3b", 0, 0, 0.5], ["S", "18f", 0.0016, 0.3386, 0.2487]], "relaxed_in": "r²SCAN", "starting_structure": "a calculated one from the Alexandria database"}, "ground_state": {"method": "r²SCAN", "program": "our DFT code", "energy_above_hull_meV_per_atom": 20, "magnetic_order": "none"}, "notes_on_the_results": {"notes": ["Part of Ti 3d lies far down, among the s bands, which pull its lower mark down to −8.5 eV, so that isn't given as a value.", "Within 1.5 eV of the Fermi level the density of states, per eV and atom and averaged over about 0.1 eV, is highest (1.69) at the upper end of that range. Unaveraged, it is under 0.002, as in a gap or a very light band, from about −0.98 to −0.73 eV."]}, "run_times": {"this_property": ["Our DFT code, r²SCAN single point with density of states (10 atoms, 7×7×7 k-mesh, 14×14×14 k-mesh for the density of states): 24 s on 16 vCPUs (AMD EPYC)."]}}